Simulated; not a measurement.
{"formula": "MnO", "space_group": "Fm-3m", "property": "the elastic constants, and the bulk, shear and Young's moduli, in a hybrid", "method": {"name": "small strains in a hybrid, starting from the crystal as relaxed in r²SCAN0", "program": "dft", "run_in": "r²SCAN0", "as_run": ["The DFT code strained the relaxed crystal in r²SCAN0. Its stresses aren't corrected for its coarse k-mesh, since r²SCAN may not hold this insulator's state."], "in_general": "The crystal is strained slightly along each independent direction, in the hybrid that relaxed it and its own magnetic order. Each cell's atoms are relaxed on a coarse k-mesh, and r²SCAN's change of stress on a fine one corrects for that, except in a magnetic or correlated insulator, or where a strain nearly closes r²SCAN's gap. The moduli are Hill's means at 0 K. The DFT code relaxes the crystal and each strained cell's atoms, and gives the stresses. Our own scripts combine them and fit the constants."}, "caution": "Some of these results are doubtful; see the notes after them.", "values": {"bulk_modulus_in_GPa": 172, "shear_modulus_in_GPa": 76, "Young's_modulus_in_GPa": 199}, "structure": {"cell": {"a": 4.414}, "sites": [["Mn", "4a", 0, 0, 0], ["O", "4b", 0.5, 0.5, 0.5]], "relaxed_in": "r²SCAN0", "starting_structure": "a measured one from the Crystallography Open Database"}, "notes_on_the_results": {"notes": ["The DFT code strained the relaxed crystal in r²SCAN0. Its stresses aren't corrected for its coarse k-mesh, since r²SCAN may not hold this insulator's state.", "Elastic constants in GPa (atoms relaxed under strains of about 1%, averaged over magnetic domains): C₁₁ = 256, C₁₂ = 129, C₄₄ = 86.1.", "A polycrystal, by Hill's mean: bulk modulus 172 GPa, shear modulus 76.2 GPa, Young's modulus 199 GPa, Poisson's ratio 0.31."]}, "run_times": {"this_calculation": ["r²SCAN0 relaxation in a fixed cell for the elastic constants, 5 runs (4 atoms, 108 k-points, spin-polarised, 1 step): 17 to 39 s each on 16 vCPUs, summing to 2.2 min."]}}